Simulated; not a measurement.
{"subject": "Diffusion of one Co adatom on one layer of pseudomorphic Ru on Pt(111)", "series": ["Adatoms on one layer of pseudomorphic Ru on Pt(111), in which the adatom changes", "Co adatoms on Pt(111), with a pseudomorphic cap beneath them, in which the cap changes"], "substrate": "The cell has Pt₄₈Ru₁₆ and one adatom, in 11.08 × 11.08 Å at 60°, and is 22.3 Å high. It was cut from the fcc crystal (a = 3.918 Å in PBEsol), with close-packed rows along x, and its lowest 32 atoms are held. The added element's arrangement is a chosen model, begun on the sites that continue the metal's own stacking, and wasn't compared with others, such as mixed, clustered or misfitted ones. The clean slab was relaxed in each semilocal method, also from one random shake, which found nothing lower by over 0.02 eV. No other reconstruction was tried, whatever the real face does.", "method": {"PBEsol": "Plane-wave PAW in the DFT code, with a cutoff of 420 eV (the middle of a smooth one), 3 × 3 k-points centred on Γ, Gaussian smearing of 0.15 eV extrapolated to zero, and a dipole correction. Spin is collinear, with a free moment. Each site and saddle is converged to 0.03 eV/Å on DFT's own forces, and each saddle's DFT curvature along its path is negative or nearly zero, unless a doubt says otherwise. Forces had an SCF tolerance of 1e-6 eV an atom, which is looser than the default. Each energy had the default, and the program's search for lower electronic states. In a magnetic slab that search keeps the order of the slab's moments.", "r²SCAN+rVV10": "Converged in the same way at its own lattice constant (+0.2%), with a cutoff of 570 eV. Its points began at PBEsol's, and it had no search of its own for other sites or paths.", "RPBE": "Converged in the same way at its own lattice constant (+1.9%), with a cutoff of 420 eV. Its points began at PBEsol's, and it had no search of its own for other sites or paths.", "search": "The learned potential PET-OMat-S v1.0.0, corrected to this case's 35 PBEsol points, proposed the structures. From 12 unlike places it found 4 sites and traced 6 paths between sites, and 5 exchanges with one surface atom, of which DFT followed the lowest if it came within about 0.6 eV of the hops. Every energy here is DFT's, but which sites a saddle joins, and the stability of each point in other directions, rest on that corrected potential. An exchange that DFT didn't follow can still end far below the adatom's lowest site.", "left_out": "The energies have no zero-point or thermal part, and no spin–orbit coupling. The cell is neutral, and the surface has no defects but those named."}, "known_errors": ["No measurement on a strained, capped, alloyed or partly covered metal was compared. Against 87 measured barriers on flat faces, mostly of metals, r²SCAN+rVV10's median error is 26% (0.08 eV), more often too high than too low, which misses our mark of 20%. Between cases that share an adatom or a substrate and differ by over 0.1 eV, it has the right order in 169 of 186 pairs, with a mean error of 47% of the mean difference. The measurements have errors too, and those of different laboratories sometimes differ severalfold. On the 67 that all three have, the median errors are 25% in r²SCAN+rVV10, 26% in PBEsol and 19% in RPBE.", "Against 26 measured adsorption energies of metal atoms, nearly all on metals, r²SCAN+rVV10's median error is 26% (0.53 eV; always guessing the measured median gives 15%), and it binds too strongly in 21. That misses our mark of 10%.", "A harder search from other starts, begun on another potential, was made for 24 random cases of this sort. It changed none of 31 barriers by over 0.03 eV, and 2 more had a value in only one of the searches. Rearranged structures are only met by chance, and it met one over 0.1 eV below the usual search's lowest in 1 of those cases. In one its lowest site was 1.6 eV (20%) higher.", "In 15 random cases on flat metals, two more layers with a finer k-mesh and more vacuum changed barriers by a mean of 0.01 eV (2% of their mean size) and at most 0.03 eV, and adsorption energies by a mean of 0.04 eV (1% or less of their mean size) and at most 0.14 eV. In 1 case the larger cell gave no barrier. In one more the two cells' lowest sites were unlike structures, 2.8 eV apart.", "In 11 random cases on flat metals, a wider cell changed barriers by a mean of 0.01 eV (3% of their mean size) and at most 0.07 eV, and adsorption energies by a mean of 0.04 eV (1% of their mean size) and at most 0.11 eV. In one more the two cells' lowest sites were unlike structures, 1.1 eV apart."], "meanings": "An adsorption energy is from the clean slab and the free atom, and is negative where the atom binds. A barrier for hopping is the highest saddle on the lowest route that was found from the adatom's lowest site to a copy of it, less that site's energy. A structure counts as rearranged, and not as a site, if an atom of the slab has left its place, or if the adatom lies over 2 Å below where it would touch the slab from above (by covalent radii).", "doubts": ["Some of these results are doubtful; see the notes after them."], "energies_eV": {"barrier for hopping, in the easiest direction": {"PBEsol": 0.441, "r²SCAN+rVV10": 0.123, "RPBE": 0.32}, "adsorption energy": {"PBEsol": -5.557, "r²SCAN+rVV10": -4.586, "RPBE": -4.249}}, "agreement_between_methods": ["The barrier for hopping spans 0.318 eV among these 3 methods, or 108% of their mean size.", "The adsorption energy spans 1.308 eV among these 3 methods, or 27% of their mean size.", "They agree on the sign of each energy that more than one of them gives."], "rates_per_second": {"about": "At 25, 100, 250 and 400 °C, for crossing one copy of that saddle from the site that its barrier counts from, by transition-state theory with no tunnelling or recrossing. Every method takes PBEsol's prefactors, which treat the adatom alone, on a held slab, as a quantum harmonic oscillator. The prefactors haven't been checked against measurements, and an error of 0.1 eV in a barrier changes a rate 49-fold at 25 °C and 5.6-fold at 400 °C.", "hopping, in the easiest direction": {"prefactor": "4.0e12, 4.0e12, 4.0e12, 4.0e12 (from vibrations of 4.8, 4.8 and 6.1 THz at the site, and 5.5 and 6.4 THz across the saddle)", "note": "The barrier is under 3 kT from 250 °C in r²SCAN+rVV10. The motion is then no longer by separate hops, and the rate is only a scale.", "PBEsol": "1.4e5, 4.4e6, 2.3e8, 2.0e9", "r²SCAN+rVV10": "3.4e10, 8.7e10, 2.6e11, 4.8e11", "RPBE": "1.6e7, 1.9e8, 3.3e9, 1.6e10", "fastest_over_slowest": "2.4e5, 2.0e4, 1.2e3, 2.4e2"}}, "routes_in_PBEsol": {"barrier for hopping, in the easiest direction": "Routes of this height span the whole plane. On the corrected potential one of them has 4 moves, of 1.6, 1.6, 1.6 and 1.6 Å, and advances by (2.8, 4.8) Å."}, "sites_and_saddles_in_PBEsol": {"lowest site": {"place": "an hcp hollow (above an atom of the second layer)", "nearest_neighbours_A": "3 Ru at 2.28", "height_over_the_clean_slab's_outermost_atom_A": 1.36, "most_displaced_atom_of_the_slab": "Ru, by 0.31 Å", "adatom's_Bader_charge_e": 0.1, "adatom's_Hirshfeld_moment_muB": 1.03, "cell's_moment_muB": 0.56, "change_in_the_work_function_eV": -0.2, "atoms_around_the_adatom_A": "Co 0.00 0.00 0.00; Ru 1.61 0.93 -1.31; Ru 0.00 -1.86 -1.31; Ru -1.61 0.93 -1.31; Pt 0.00 0.00 -3.30; Ru 2.78 -1.60 -1.35; Ru 0.00 3.21 -1.35; Ru -2.78 -1.60 -1.35"}, "saddle of the hop": {"energy_over_the_lowest_site_eV": 0.441, "place": "a bridge", "nearest_neighbours_A": "2 Ru at 2.23", "height_over_the_clean_slab's_outermost_atom_A": 1.52, "most_displaced_atom_of_the_slab": "Ru, by 0.32 Å", "adatom's_Bader_charge_e": 0.12, "adatom's_Hirshfeld_moment_muB": 1.71, "cell's_moment_muB": 1.83, "change_in_the_work_function_eV": -0.31, "adatom's_rough_share_of_the_motion_along_the_path": 0.88, "atoms_around_the_adatom_A": "Co 0.00 0.00 0.00; Ru -0.87 -1.40 -1.50; Ru 0.78 1.45 -1.50; Ru 2.04 -1.18 -1.46; Ru -2.24 1.29 -1.46; Pt -0.75 0.43 -3.50; Ru 3.39 1.24 -1.51; Ru 0.63 -3.56 -1.51; Ru -3.52 -1.18 -1.53; Ru -0.74 3.64 -1.53; Pt 0.61 -1.95 -3.60; Pt 1.99 0.45 -3.60"}, "other site 1": {"energy_over_the_lowest_site_eV": 0.02, "place": "an hcp hollow (above an atom of the second layer)", "nearest_neighbours_A": "3 Ru at 2.28", "height_over_the_clean_slab's_outermost_atom_A": 1.41, "most_displaced_atom_of_the_slab": "Ru, by 0.17 Å", "adatom's_Bader_charge_e": 0.1, "adatom's_Hirshfeld_moment_muB": 1.07, "cell's_moment_muB": 0.69, "change_in_the_work_function_eV": -0.22, "atoms_around_the_adatom_A": "Co 0.00 0.00 0.00; Ru 0.00 -1.83 -1.36; Ru -1.58 0.91 -1.36; Ru 1.58 0.91 -1.36; Pt 0.00 0.00 -3.36; Ru -2.78 -1.60 -1.41; Ru 0.00 3.21 -1.41; Ru 2.78 -1.60 -1.41"}}, "clean_surface": {"work_function_eV": {"PBEsol": 5.38, "r²SCAN+rVV10": 5.28, "RPBE": 5.05}, "top_layer's_d_band_centre_from_the_Fermi_level_eV": {"PBEsol": {"Ru": -1.43}}, "largest_Hirshfeld_moment_of_an_atom_muB": {"PBEsol": 0.0, "r²SCAN+rVV10": 1.09, "RPBE": 0.0}}, "free_atom": {"moment_muB": {"PBEsol": 3.0, "r²SCAN+rVV10": 3.0, "RPBE": 3.0}}, "notes_on_the_results": {"doubts": ["For the other site 1, the program warned in r²SCAN+rVV10 that it couldn't confirm the electronic state as the lowest.", "The clean slab is magnetic in r²SCAN+rVV10 (up to 1.09 μB on an atom), but not in PBEsol and RPBE. That magnetism may be an error of the functional, which its values then carry."]}, "run_times": ["r²SCAN+rVV10 relaxation of a bulk metal in the DFT code (1 atoms): 10 s on 8 vCPUs (AMD EPYC).", "r²SCAN+rVV10 relaxation of a clean slab (64 atoms): 2,249 s on 16 vCPUs (AMD EPYC).", "PBEsol relaxation of a bulk metal in the DFT code (1 atoms): 7 s on 8 vCPUs (AMD EPYC).", "PBEsol relaxation of a clean slab, 2 runs (64 atoms): 178 to 237 s each on 16 vCPUs (AMD EPYC).", "search for sites and paths on the learned potential PET-OMat-S v1.0.0 (65 atoms): 98 s on 8 vCPUs (AMD EPYC).", "PBEsol single points that steer the search in the DFT code, 6 runs (65 atoms): 11 to 20 s each on one H100.", "search for sites and paths on the learned potential PET-OMat-S v1.0.0, corrected to the DFT points so far, 4 runs (65 atoms): 223 to 441 s each on 8 vCPUs (AMD EPYC).", "PBEsol points that settle a minimum, and its search for lower states, in the DFT code, 3 runs (65 atoms): 34 to 50 s each on one H100.", "PBEsol points that settle a saddle, and its search for lower states, in the DFT code, 4 runs (65 atoms): 38 to 66 s each on one H100.", "PBEsol single point of a clean slab, with the search for lower states, in the DFT code (64 atoms): 404 s on 16 vCPUs (Intel Xeon 6975P-C).", "PBEsol states of a free atom in the DFT code (1 atoms): 26 s on 8 vCPUs (AMD EPYC).", "PBEsol single points for the adatom's vibrations in the DFT code, 2 runs (65 atoms): 28 to 31 s each on one H100.", "r²SCAN+rVV10 single point of a clean slab, with the search for lower states, in the DFT code (64 atoms): 749 s on 16 vCPUs (AMD EPYC).", "r²SCAN+rVV10 states of a free atom in the DFT code (1 atoms): 275 s on 8 vCPUs (AMD EPYC).", "r²SCAN+rVV10 points that settle a minimum, and its search for lower states, in the DFT code, 2 runs (65 atoms): 78 to 152 s each on one H100.", "r²SCAN+rVV10 points that settle a saddle, and its search for lower states, in the DFT code, 2 runs (65 atoms): 115 to 137 s each on one H100.", "RPBE relaxation of a bulk metal in the DFT code (1 atoms): 8 s on 8 vCPUs (AMD EPYC).", "RPBE relaxation of a clean slab, 2 runs (64 atoms): 132 to 281 s each on 16 vCPUs (AMD EPYC).", "RPBE single point of a clean slab, with the search for lower states, in the DFT code (64 atoms): 289 s on 16 vCPUs (AMD EPYC).", "RPBE states of a free atom in the DFT code (1 atoms): 30 s on 8 vCPUs (AMD EPYC).", "RPBE points that settle a minimum, and its search for lower states, in the DFT code, 2 runs (65 atoms): 33 s each on one H100.", "RPBE points that settle a saddle, and its search for lower states, in the DFT code, 2 runs (65 atoms): 41 to 45 s each on one H100."]}